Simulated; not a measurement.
{"material": "amorphous SiO₂/largely crystalline HfO₂ with an oxide layer of 50% Ca and 50% Y", "family": "dipole layers between amorphous silica and largely crystalline hafnia", "design": {"dopant": "Ca", "codopant": "Y", "share": 50}, "added_cations_1e14_per_cm2": {"Ca": 3.63, "Y": 3.63}, "method": "Learned potentials made this structure. NEP89 quenched the two films, and PET-MAD relaxed them, and then, with every mass set to 25 u, melted the middle of the stack at 5000 K, held it at 3200 K for 4.5 ps, cooled it to 1400 K in 9 ps and then to 100 K, and relaxed it. r²SCAN at 500 eV (PAW, Γ point, dipole correction) then relaxed it for up to 12 steps, towards 0.12 eV/Å. Atoms tagged 0 stayed where the potentials put them, and those tagged 2 moved as one body. The undoped stacks' and crystalline oxides' values were calculated beforehand in the DFT code, with the same PAW files. A threshold shift is the vacuum step of a blank, which is the same stack with a layer of HfO₂, less this stack's.", "check_against_measurements": "This method missed its check: for six elements, differences between mean shifts were 0.32 V off, where 0.25 was allowed and predicting no change gives 0.44. That supports a large change's direction, and not its size. The other quantities are unchecked. No measured shift was compared for Ca. Measured with Y alone, in other stacks: −0.14 V for 0.1 nm of its oxide, and −0.22 V for 0.7 nm (Zheng et al., IEEE Transactions on Electron Devices, 2022).", "limits": "There is no silicon channel, gate metal or fixed charge, and the layer was put at the interface by hand. The potentials have no explicit long-range electrostatics. PET-MAD's energies favour large dipoles more than r²SCAN's do, so it probably exaggerates differences between layers. The slab's free faces can set its gap. The melt's height is fixed by an assumed volume for each oxide, which the added thickness mostly repeats.", "note": "This is one small glass. Its step scatters from glass to glass by 0.6 to 1.2 V, depending on the layer, so only the mean of many is a prediction. A state's shares are as the DFT code divides it among the atoms, and another division would give other shares.", "zero_of_the_shifts": "The blank only adds HfO₂ to HfO₂, which should shift nothing, yet its vacuum step lies 0.26 ± 0.05 V from that of the stack with no layer, for an unknown cause. So the zero of these shifts is unsure by about that much, and those from the blank were mostly more negative than the measured ones.", "threshold_shift_of_all_cells_V": {"mean": -0.735, "standard_error": 0.08, "cells": 128, "mean_from_the_stack_with_no_layer": -0.47}, "r2SCAN": {"vacuum_step_hafnia_less_silica_eV": -0.841, "slab_gap_eV": 3.995, "highest_filled_state_shares": {"O": 0.96, "Si": 0.0, "Hf": 0.04, "Ca": 0.0, "Y": 0.0}, "lowest_empty_state_shares": {"O": 0.39, "Si": 0.01, "Hf": 0.6, "Ca": 0.0, "Y": 0.0}, "threshold_shift_V": -0.524, "largest_force_left_eV_per_angstrom": 0.091, "dopants": {"Ca": {"effective_coordination_number": 4.65, "oxygen_bond_angstrom": 2.353, "share_of_its_oxygens_on_Si": 0.82, "share_of_its_oxygens_on_Hf": 0.29}, "Y": {"effective_coordination_number": 5.22, "oxygen_bond_angstrom": 2.265, "share_of_its_oxygens_on_Si": 0.85, "share_of_its_oxygens_on_Hf": 0.3}}, "Si_O_Si_bridges": 34, "oxygens_on_one_Si": 28, "O_O_bonds": 0}, "structure_from_the_learned_potentials": {"cell_angstrom": [10.5, 10.5, 29.0], "elements": "O O O O O Si Si O Si Si Si Si O O O O O O Si O O O Si O Si Si O Si Si O O O O O O Si O O O O Si O O O O Si Si Si O O O Si Si Si O O O O O O O Si O O O Si O O Si Si O O Hf O O O Hf Hf O O O O Hf O O Hf O O Hf O Hf O O O Hf O O O O O Hf Hf O O O O O O O Hf O O O O O O O Hf Hf Hf Hf O O O O O Hf O O Hf Hf O O Hf Hf O O Hf Hf O Hf Hf O O Ca O Y O Ca O O O Ca Y Ca O O O O Y Y O", "tags": "000111011101001011000011101100111010001100010100101011000010011110001111122112112121112111222211122221122222211211121122211122222212112112111221111111111111111111", "positions_angstrom": [[0.65, 7.372, 8.679], [7.923, 1.244, 8.908], [8.606, 9.774, 5.895], [10.12, 10.356, 18.308], [3.079, 0.065, 10.865], [7.907, 6.681, 10.079], [7.054, 9.508, 6.338], [6.655, 3.281, 10.019], [7.997, 2.843, 9.271], [5.983, 4.605, 15.54], [3.577, 5.791, 7.27], [4.102, 8.651, 13.457], [9.646, 9.429, 8.202], [1.666, 3.479, 5.343], [6.574, 7.133, 10.891], [0.365, 2.667, 7.441], [7.795, 1.885, 12.928], [10.183, 1.404, 16.074], [6.63, 6.561, 7.073], [2.725, 1.775, 6.964], [2.504, 6.864, 6.671], [7.392, 6.573, 8.517], [0.114, 0.014, 16.721], [0.829, 1.428, 11.358], [5.331, 6.466, 11.679], [6.426, 0.661, 8.645], [5.588, 0.371, 10.051], [8.762, 8.89, 14.716], [10.016, 9.482, 6.634], [9.395, 3.806, 5.57], [9.171, 2.856, 10.401], [9.016, 7.916, 10.231], [4.822, 9.94, 12.644], [0.58, 0.2, 6.451], [4.977, 7.423, 12.913], [1.262, 1.297, 7.454], [8.175, 3.65, 7.883], [7.003, 2.709, 5.644], [3.984, 6.443, 10.785], [1.322, 6.039, 10.915], [0.353, 3.848, 6.294], [1.536, 0.612, 8.883], [5.041, 6.431, 7.362], [1.651, 9.925, 16.848], [3.737, 4.37, 6.524], [0.835, 4.526, 14.6], [5.783, 1.675, 5.953], [3.136, 2.977, 5.959], [4.799, 1.848, 12.166], [4.432, 2.27, 5.226], [4.507, 8.691, 15.056], [7.929, 3.869, 6.297], [2.747, 5.511, 10.32], [1.541, 0.321, 10.462], [6.676, 9.743, 7.91], [6.801, 7.912, 6.168], [5.627, 1.62, 7.587], [6.175, 0.134, 5.511], [2.32, 3.91, 14.918], [0.434, 5.36, 6.911], [0.163, 8.031, 6.218], [10.253, 8.518, 9.391], [0.598, 9.396, 10.537], [5.64, 4.998, 12.238], [0.294, 4.074, 13.147], [0.928, 6.899, 7.124], [2.892, 5.455, 8.701], [7.207, 5.324, 6.186], [4.571, 0.487, 11.337], [5.839, 0.831, 16.81], [2.725, 3.985, 10.894], [8.896, 4.581, 17.879], [5.958, 8.745, 19.099], [1.59, 0.116, 21.761], [10.334, 8.222, 23.771], [8.269, 6.993, 17.893], [9.386, 5.941, 16.369], [3.337, 1.533, 22.245], [5.092, 4.462, 16.923], [7.1, 1.542, 16.027], [6.839, 0.163, 23.716], [3.335, 1.579, 20.172], [10.335, 6.782, 22.248], [7.608, 4.379, 15.644], [1.259, 8.566, 19.233], [8.12, 5.554, 19.448], [5.086, 7.896, 21.958], [5.32, 3.433, 14.611], [2.32, 10.259, 18.886], [4.612, 0.986, 15.739], [5.087, 9.369, 23.346], [8.598, 5.368, 21.762], [3.336, 0.164, 23.717], [8.583, 7.894, 21.96], [1.681, 2.86, 19.636], [5.535, 7.362, 17.697], [9.694, 9.316, 16.035], [6.833, 8.222, 23.774], [5.086, 2.648, 21.954], [6.838, 5.412, 23.717], [5.087, 4.119, 23.345], [1.634, 6.432, 19.095], [9.572, 9.111, 13.358], [10.339, 5.413, 23.721], [3.337, 5.414, 23.719], [3.337, 8.224, 23.772], [8.598, 0.116, 21.762], [1.589, 5.366, 21.762], [10.339, 0.162, 23.719], [8.731, 2.792, 16.529], [2.019, 1.746, 18.017], [8.587, 2.645, 21.959], [3.422, 6.576, 20.057], [10.246, 4.114, 15.774], [8.38, 2.08, 18.258], [1.586, 7.894, 21.961], [6.669, 6.955, 20.028], [6.194, 7.979, 15.812], [3.335, 6.784, 22.247], [6.834, 6.783, 22.248], [1.587, 9.369, 23.347], [0.995, 4.558, 19.044], [6.336, 4.4, 19.387], [9.958, 6.764, 19.97], [5.091, 0.12, 21.761], [10.339, 2.972, 23.769], [8.587, 9.368, 23.347], [6.835, 2.973, 23.77], [1.59, 2.645, 21.957], [1.589, 4.118, 23.346], [9.694, 8.287, 18.632], [3.339, 2.972, 23.771], [0.644, 6.183, 14.754], [5.219, 2.699, 19.723], [6.836, 1.535, 22.246], [6.202, 9.794, 17.264], [2.941, 6.277, 17.575], [8.59, 4.118, 23.346], [4.631, 5.687, 18.646], [6.805, 1.479, 20.188], [8.689, 0.799, 19.63], [10.338, 1.532, 22.245], [5.088, 5.369, 21.76], [7.962, 9.37, 19.306], [3.819, 3.73, 12.883], [8.333, 7.349, 15.209], [0.479, 3.87, 11.074], [7.238, 9.507, 14.701], [9.303, 0.601, 11.979], [2.518, 8.435, 13.456], [8.605, 5.433, 10.815], [0.3, 7.016, 17.362], [2.176, 7.718, 15.869], [6.089, 1.167, 13.957], [0.67, 7.541, 12.551], [10.483, 1.72, 20.148], [5.81, 6.167, 15.161], [3.643, 3.869, 19.022], [5.218, 1.748, 17.996], [7.439, 3.805, 11.888], [3.529, 2.856, 16.563], [4.082, 9.498, 19.047]]}, "structure_after_r2SCAN": {"cell_angstrom": [10.5, 10.5, 29.0], "elements": "O O O O O Si Si O Si Si Si Si O O O O O O Si O O O Si O Si Si O Si Si O O O O O O Si O O O O Si O O O O Si Si Si O O O Si Si Si O O O O O O O Si O O O Si O O Si Si O O Hf O O O Hf Hf O O O O Hf O O Hf O O Hf O Hf O O O Hf O O O O O Hf Hf O O O O O O O Hf O O O O O O O Hf Hf Hf Hf O O O O O Hf O O Hf Hf O O Hf Hf O O Hf Hf O Hf Hf O O Ca O Y O Ca O O O Ca Y Ca O O O O Y Y O", "tags": "000111011101001011000011101100111010001100010100101011000010011110001111122112112121112111222211122221122222211211121122211122222212112112111221111111111111111111", "positions_angstrom": [[0.65, 7.372, 8.679], [7.923, 1.244, 8.908], [8.606, 9.774, 5.895], [10.228, 10.509, 18.119], [3.091, 0.085, 10.861], [7.858, 6.757, 10.08], [7.054, 9.508, 6.338], [6.647, 3.264, 10.004], [7.996, 2.85, 9.267], [6.174, 4.754, 15.356], [3.577, 5.791, 7.27], [4.137, 8.756, 13.422], [9.646, 9.429, 8.202], [1.666, 3.479, 5.343], [6.516, 7.312, 10.817], [0.365, 2.667, 7.441], [7.86, 1.942, 12.812], [10.34, 1.584, 15.932], [6.63, 6.561, 7.073], [2.725, 1.775, 6.964], [2.504, 6.864, 6.671], [7.392, 6.573, 8.517], [0.259, 0.179, 16.551], [0.832, 1.441, 11.32], [5.277, 6.602, 11.579], [6.426, 0.661, 8.645], [5.596, 0.373, 10.038], [8.868, 9.044, 14.554], [10.016, 9.482, 6.634], [9.395, 3.806, 5.57], [9.185, 2.916, 10.368], [9.009, 7.947, 10.22], [4.877, 10.012, 12.604], [0.58, 0.2, 6.451], [4.932, 7.489, 12.865], [1.262, 1.297, 7.454], [8.175, 3.65, 7.883], [7.003, 2.709, 5.644], [3.904, 6.608, 10.719], [1.287, 6.058, 10.897], [0.353, 3.848, 6.294], [1.536, 0.612, 8.883], [5.041, 6.431, 7.362], [1.793, 10.1, 16.712], [3.737, 4.37, 6.524], [0.996, 4.648, 14.547], [5.783, 1.675, 5.953], [3.136, 2.977, 5.959], [4.816, 1.91, 12.108], [4.432, 2.27, 5.226], [4.601, 8.804, 14.998], [7.929, 3.869, 6.297], [2.728, 5.576, 10.306], [1.554, 0.319, 10.455], [6.676, 9.743, 7.91], [6.801, 7.912, 6.168], [5.627, 1.62, 7.587], [6.175, 0.134, 5.511], [2.501, 4.081, 14.844], [0.434, 5.36, 6.911], [0.163, 8.031, 6.218], [10.257, 8.518, 9.385], [0.631, 9.389, 10.512], [5.587, 5.115, 12.061], [0.437, 4.098, 13.144], [0.928, 6.899, 7.124], [2.892, 5.455, 8.701], [7.207, 5.324, 6.186], [4.579, 0.538, 11.308], [6.006, 0.998, 16.696], [2.757, 4.059, 10.9], [9.019, 4.748, 17.75], [6.127, 8.911, 18.974], [1.777, 0.286, 21.611], [10.521, 8.391, 23.621], [8.432, 7.168, 17.756], [9.525, 6.101, 16.242], [3.524, 1.702, 22.095], [5.268, 4.617, 16.727], [7.254, 1.696, 15.889], [7.025, 0.332, 23.566], [3.518, 1.768, 20.026], [10.522, 6.951, 22.098], [7.805, 4.547, 15.474], [1.414, 8.754, 19.09], [8.279, 5.728, 19.314], [5.272, 8.065, 21.808], [5.582, 3.587, 14.379], [2.486, 10.44, 18.746], [4.758, 1.15, 15.646], [5.273, 9.538, 23.196], [8.784, 5.537, 21.612], [3.523, 0.333, 23.568], [8.77, 8.063, 21.81], [1.849, 3.038, 19.502], [5.705, 7.52, 17.573], [9.868, 9.502, 15.804], [7.019, 8.391, 23.624], [5.273, 2.816, 21.804], [7.025, 5.581, 23.567], [5.273, 4.288, 23.195], [1.791, 6.612, 18.96], [9.621, 9.22, 13.162], [10.526, 5.582, 23.571], [3.523, 5.583, 23.569], [3.524, 8.393, 23.622], [8.784, 0.285, 21.612], [1.776, 5.535, 21.612], [10.525, 0.331, 23.569], [8.887, 2.952, 16.394], [2.176, 1.921, 17.884], [8.774, 2.814, 21.809], [3.599, 6.735, 19.897], [10.449, 4.27, 15.756], [8.533, 2.241, 18.115], [1.773, 8.063, 21.811], [6.862, 7.142, 19.899], [6.33, 8.116, 15.692], [3.522, 6.953, 22.097], [7.021, 6.952, 22.098], [1.774, 9.538, 23.197], [1.165, 4.733, 18.911], [6.48, 4.59, 19.226], [10.144, 6.933, 19.836], [5.278, 0.289, 21.611], [10.525, 3.141, 23.619], [8.774, 9.537, 23.197], [7.022, 3.142, 23.62], [1.776, 2.814, 21.808], [1.776, 4.287, 23.196], [9.85, 8.452, 18.508], [3.526, 3.142, 23.621], [0.768, 6.302, 14.619], [5.4, 2.876, 19.593], [7.022, 1.704, 22.096], [6.372, 9.966, 17.153], [3.082, 6.432, 17.425], [8.777, 4.287, 23.196], [4.772, 5.841, 18.464], [6.986, 1.67, 20.048], [8.857, 0.963, 19.479], [10.525, 1.7, 22.095], [5.274, 5.538, 21.61], [8.115, 9.536, 19.193], [3.876, 3.806, 12.835], [8.477, 7.516, 15.084], [0.519, 3.858, 11.085], [7.339, 9.653, 14.56], [9.248, 0.643, 11.758], [2.551, 8.587, 13.434], [8.485, 5.508, 10.858], [0.447, 7.192, 17.226], [2.268, 7.9, 15.771], [6.19, 1.234, 13.856], [0.726, 7.633, 12.5], [10.665, 1.872, 19.991], [6.009, 6.323, 14.993], [3.806, 4.019, 18.828], [5.408, 1.93, 17.872], [7.364, 3.879, 11.875], [3.685, 3.008, 16.493], [4.238, 9.675, 18.896]]}, "run_times": ["melt and quench of 2 cells with the learned potential PET-MAD, 64 runs (162 atoms): 2,284 to 5,014 s each on 4 vCPUs (AMD EPYC, Intel Xeon).", "r²SCAN relaxation, 128 runs (162 atoms): 101 to 951 s each on 16 vCPUs (AMD EPYC, Intel Xeon).", "HSE06 single point, 4 runs (162 atoms): 421 to 576 s each on 16 vCPUs (AMD EPYC)."]}